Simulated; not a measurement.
{"formula": "NaMoO(PO4)", "space_group": "C2/c", "property": "orbital make-up of the electronic states", "method": {"name": "r²SCAN+U (U = 2.7 eV on Mo), with Löwdin's projections of the states", "program": "our DFT code", "known_error": "In our tests on eleven compounds of Cr to Ni, VASP's U, which acts on other orbitals than our DFT code's, gave the d states 1 to 9 points more of the valence edge, in one made the lowest empty state another band's, and moved the d states' centre up by up to 0.4 eV and the anion's p down by up to 0.6 in the five where those were compared, while another choice of orbitals often changes a share by 10 to 60% of itself."}, "notes": ["Our DFT code projects the states on free atoms' orbitals, made orthogonal by Löwdin's method, and our own script averages over energy, so counts and shares are approximate.", "A shell's centre is the mean energy of the middle 80% of its filled states, over all its element's atoms, and its marks are the means around their 10% and 90% points. Its count includes its share of the bonds, so a formally empty shell has one too.", "What a shell has below the lowest energy that is counted, as in the 2s bands of N, O and F, is left out, so its count can be short.", "Energies are from the valence-band top, and states are counted down to −12 eV. A shell may have gaps between its marks, so its centre is a mean and needn't be a level. Weight in a distant band can pull a mark far out, and the centre too.", "The U lowers the filled states of the shell that it acts on and raises the empty ones, so these figures depend on its size.", "The shares of the highest filled and the lowest empty state are means over any states that are degenerate with them. Those within 0.3 eV can differ, since a flatter band nearby can outweigh that state.", "The rest of the states lies in shells that aren't named, such as most elements' outer s, or in no orbital, as between the atoms. Most metals' empty p shells aren't projected on, so their neighbours' counts and shares take in part of that weight.", "The remaining notes are on the crystal's structure and ground state.", "The gap in r²SCAN+U may be too narrow, but a U on Mo or W can also open a gap in a crystal that is really a metal.", "r²SCAN+U can choose the wrong magnetic order, or give one to a crystal that really has none."], "caution": "The crystal's structure or ground state is in some doubt; see the notes after the results.", "structure": {"cell": {"a": 6.71, "b": 8.644, "c": 7.256, "beta": 114.96}, "sites": [["Na", "4e", 0, 0.3313, 0.25], ["Mo", "4a", 0, 0, 0], ["P", "4e", 0, 0.6796, 0.25], ["O", "4e", 0, 0.0668, 0.25], ["O", "8f", 0.1021, 0.2201, 0.6357], ["O", "8f", 0.1754, 0.428, 0.9023]], "relaxed_in": "r²SCAN+U (U = 2.7 eV on Mo)", "starting_structure": "a calculated one from the Alexandria database"}, "values": {"filled_shells": {"Mo 4d": {"electrons_per_atom": 3.8, "centre_eV": -4.45, "lower_mark_eV": -8.0, "upper_mark_eV": -0.8}, "P 3p": {"electrons_per_atom": 1.0, "centre_eV": -7.38, "lower_mark_eV": -8.2, "upper_mark_eV": -4.5}, "O 2p": {"electrons_per_atom": 5.0, "centre_eV": -4.95, "lower_mark_eV": -8.2, "upper_mark_eV": -2.8}}, "shares_within_0.3_eV_of_the_valence_band_top_percent": {"Mo 4d": 54, "O 2p": 41, "P 3p": 1, "the rest": 4}, "shares_within_0.3_eV_of_the_conduction_band_bottom_percent": {"Mo 4d": 58, "O 2p": 36, "P 3p": 1, "the rest": 5}, "shares_of_the_highest_filled_state_percent": {"Mo 4d": 52, "O 2p": 44, "the rest": 4}, "shares_of_the_lowest_empty_state_percent": {"Mo 4d": 60, "O 2p": 34, "P 3p": 1, "the rest": 5}}, "ground_state": {"method": "r²SCAN+U", "program": "our DFT code", "energy_above_hull_meV_per_atom": 0, "magnetic_order": "antiferromagnetic"}, "notes_on_the_results": {"notes": ["The remaining notes are on the crystal's structure and ground state.", "The electrons with a U may settle in several states, and this is the lowest that a search found in this cell."]}, "run_times": {"this_property": ["Our DFT code, r²SCAN+U single point with density of states (32 atoms, 100 k-points, 567-point k-mesh for the density of states, spin-polarised): 2.6 min on 16 vCPUs (Intel Xeon)."]}}